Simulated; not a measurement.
{"material": "amorphous Mg₀.₇Si₀.₃O₁.₃ on GaN", "family": "amorphous insulators on GaN and silicon carbide", "design": {"channel": "GaN", "host": "Mg", "guest": "Si", "share": 0.3, "nitrogen": 0}, "what": "one cell of amorphous Mg₀.₇Si₀.₃O₁.₃", "formula": "Mg38O70Si16", "method": "Quenched from the melt with the learned potential PET-MAD, which also gave the vibrations, and relaxed with its cell in r²SCAN (our DFT code). The gap with vibrations is from one snapshot, so its difference from the gap at rest is noisy. A gap is at Γ. It passes over one filled level for every 20 anions, and up to as many empty ones that are spread over fewer than ten atoms. The optical permittivity is from r²SCAN in VASP.", "check_against_measurements": {"summary": "Barriers for holes were compared with 18 photoemission values from three groups, mostly of simple oxides on GaN. A change of insulator within one group's values was 0.63 eV off, against 1.03 eV for predicting no change, but among the metal oxides alone it was hardly better than predicting no change. Barriers for electrons failed the same check (1.6 eV off, no better than no change), and oxynitrides, the interface's own dipole and the other properties are unchecked.", "properties": {"barrier for holes": {"bar": "missed, with an error in a change of 0.63 eV, where 0.5 was allowed and predicting no change gives 1.03", "least_change_taken_as_resolved": "0.65 eV"}}, "failed": {"barrier for electrons": "an error in a change of 1.63 eV, against a bar of 0.50 and 1.60 for predicting no change"}}, "known_limit": "Against 12 measured cases on GaN and SiC, ten of this method's conduction edges were within about 0.8 eV, as often high as low. MgO's was about 3 eV too low, and that of an oxide of Al and Ti 1.5 eV too high. So a change in the barrier for electrons between insulators was no better than predicting none.", "caveats": ["By our own rule, a cell is partly crystallised if its cations' strongest Bragg peak is over half a perfect crystal's. Glassy ones have 0.15 to 0.4 of it, and some lie between.", "The hybrid's gaps of these glasses can miss those of real films by about 2 eV either way. Silica's is 9.9 eV against a measured 8.9 (Afanas'ev and Stesmans, 2000), and MgO's barriers on GaN are 2.3 eV for holes and 0.1 for electrons, against a measured 1.2 and 2.8 (Supardan and colleagues, 2019)."], "quench_ps": 15.0, "partly_crystallised": false, "density_g_cm3": 2.775, "optical_permittivity_zz": 2.59, "gap_ev": {"r2scan": 4.208, "hse06": 5.285, "dielectric_dependent_pbe0": 7.357, "dielectric_dependent_pbe0_with_vibrations": 7.04}, "cations": {"Mg": {"anions_around": 4.658, "median_bond_angstrom": 2.021}, "Si": {"anions_around": 4.0, "median_bond_angstrom": 1.627}}, "largest_force_left_ev_angstrom": 0.02, "structure_from_learned_potential": {"lattice_angstrom": [[11.445, 0.0, 0.0], [0.0, 11.445, 0.0], [0.0, 0.0, 11.445]], "sites_fractional": [["Si", 0.1555, 0.0679, 0.5659], ["O", 0.1984, 0.6466, 0.4099], ["Si", 0.7044, 0.1264, 0.3092], ["O", 0.9273, 0.5642, 0.2143], ["Mg", 0.0394, 0.723, 0.7709], ["O", 0.0252, 0.5043, 0.5218], ["O", 0.1871, 0.9848, 0.1139], ["Mg", 0.2649, 0.2963, 0.9601], ["Mg", 0.5482, 0.843, 0.5228], ["O", 0.1739, 0.2368, 0.2419], ["O", 0.7943, 0.157, 0.0124], ["O", 0.6562, 0.7791, 0.4002], ["Mg", 0.1309, 0.8059, 0.4707], ["Mg", 0.7188, 0.8375, 0.7402], ["O", 0.1302, 0.3093, 0.8383], ["Mg", 0.9717, 0.7399, 0.2894], ["O", 0.1113, 0.8278, 0.8953], ["Si", 0.7279, 0.7356, 0.1313], ["O", 0.8036, 0.539, 0.4594], ["Mg", 0.3353, 0.0673, 0.128], ["O", 0.9264, 0.5094, 0.9729], ["O", 0.7276, 0.9371, 0.8948], ["O", 0.3888, 0.8497, 0.2394], ["Mg", 0.8592, 0.9672, 0.1686], ["O", 0.5246, 0.1378, 0.5712], ["O", 0.3217, 0.8617, 0.4691], ["Mg", 0.9769, 0.4301, 0.8221], ["Si", 0.8212, 0.2741, 0.6939], ["O", 0.3667, 0.5407, 0.2707], ["O", 0.2239, 0.6261, 0.8869], ["O", 0.0968, 0.8599, 0.3042], ["Mg", 0.4528, 0.8302, 0.073], ["Mg", 0.4265, 0.3888, 0.5908], ["O", 0.6808, 0.6673, 0.7349], ["O", 0.7911, 0.3918, 0.1135], ["O", 0.6144, 0.8192, 0.1211], ["Mg", 0.6821, 0.4305, 0.507], ["Mg", 0.4492, 0.3961, 0.3196], ["O", 0.6471, 0.4904, 0.9262], ["O", 0.1544, 0.3237, 0.537], ["Mg", 0.2144, 0.8226, 0.1808], ["O", 0.5216, 0.3846, 0.1567], ["Si", 0.5559, 0.6188, 0.6859], ["Si", 0.4021, 0.1301, 0.6399], ["O", 0.128, 0.1446, 0.6847], ["Si", 0.143, 0.3614, 0.1869], ["Mg", 0.0801, 0.9714, 0.9857], ["O", 0.1414, 0.9338, 0.5957], ["Mg", 0.9286, 0.1569, 0.3802], ["O", 0.4729, 0.581, 0.8022], ["Mg", 0.8478, 0.0805, 0.8751], ["O", 0.6936, 0.025, 0.2074], ["Mg", 0.4582, 0.1448, 0.4111], ["Mg", 0.1204, 0.0365, 0.2671], ["O", 0.3195, 0.0556, 0.3125], ["O", 0.1844, 0.65, 0.1806], ["O", 0.0038, 0.3592, 0.1418], ["O", 0.9359, 0.7589, 0.469], ["O", 0.8164, 0.3469, 0.8158], ["Mg", 0.8918, 0.2193, 0.1366], ["Mg", 0.9386, 0.4826, 0.3645], ["O", 0.6034, 0.4645, 0.3535], ["O", 0.6812, 0.6166, 0.1881], ["O", 0.3686, 0.2258, 0.0789], ["O", 0.9553, 0.3226, 0.6554], ["Mg", 0.3667, 0.994, 0.8742], ["Si", 0.4799, 0.3027, 0.0479], ["O", 0.9527, 0.32, 0.42], ["O", 0.8809, 0.8041, 0.8063], ["O", 0.4606, 0.9941, 0.0189], ["Si", 0.021, 0.362, 0.5343], ["Si", 0.8342, 0.8464, 0.932], ["O", 0.5861, 0.2301, 0.9964], ["Mg", 0.2736, 0.5795, 0.0483], ["Mg", 0.3132, 0.6273, 0.7378], ["Mg", 0.5202, 0.559, 0.1821], ["O", 0.7699, 0.063, 0.423], ["O", 0.2971, 0.7787, 0.0347], ["O", 0.1502, 0.4553, 0.2968], ["O", 0.8264, 0.8019, 0.2124], ["Si", 0.23, 0.5783, 0.2926], ["O", 0.4777, 0.7221, 0.6282], ["O", 0.9365, 0.5818, 0.7431], ["Mg", 0.6028, 0.8875, 0.2776], ["Mg", 0.294, 0.8591, 0.6469], ["O", 0.4574, 0.6015, 0.0301], ["Mg", 0.6922, 0.6177, 0.361], ["Mg", 0.6921, 0.0942, 0.5864], ["O", 0.3854, 0.3048, 0.4378], ["O", 0.9177, 0.92, 0.0163], ["O", 0.7827, 0.7253, 0.9959], ["Si", 0.5101, 0.5188, 0.926], ["O", 0.0161, 0.099, 0.886], ["O", 0.8102, 0.1341, 0.717], ["O", 0.2417, 0.1213, 0.8932], ["O", 0.2153, 0.4132, 0.0766], ["O", 0.3764, 0.2556, 0.7002], ["O", 0.9608, 0.0857, 0.2261], ["O", 0.7931, 0.2324, 0.2779], ["O", 0.5072, 0.967, 0.3973], ["Mg", 0.6327, 0.0635, 0.0282], ["Mg", 0.9037, 0.6166, 0.5736], ["Mg", 0.1816, 0.5657, 0.5548], ["O", 0.5622, 0.4993, 0.6087], ["Mg", 0.7939, 0.8626, 0.4701], ["O", 0.3932, 0.0099, 0.7104], ["O", 0.7314, 0.2918, 0.5878], ["O", 0.1779, 0.7092, 0.6509], ["O", 0.2939, 0.4824, 0.6505], ["O", 0.0883, 0.1068, 0.4467], ["O", 0.2936, 0.1123, 0.539], ["O", 0.5845, 0.1998, 0.3167], ["Mg", 0.6752, 0.3538, 0.2386], ["Mg", 0.2243, 0.3314, 0.6894], ["O", 0.6894, 0.9165, 0.5995], ["Si", 0.91, 0.471, 0.107], ["Mg", 0.2274, 0.2378, 0.4074], ["Si", 0.1239, 0.1622, 0.8256], ["Mg", 0.7926, 0.5874, 0.859], ["Mg", 0.7276, 0.3236, 0.9617], ["Si", 0.2375, 0.7674, 0.9085], ["Si", 0.3738, 0.9285, 0.3575], ["O", 0.3286, 0.8242, 0.8165], ["O", 0.431, 0.3948, 0.9424]]}, "structure_after_r2scan": {"lattice_angstrom": [[11.428, -0.148, -0.057], [-0.148, 11.277, -0.083], [-0.057, -0.083, 11.58]], "sites_fractional": [["Si", 0.1527, 0.0693, 0.5646], ["O", 0.2018, 0.6472, 0.4092], ["Si", 0.699, 0.1274, 0.3087], ["O", 0.9326, 0.5653, 0.2184], ["Mg", 0.0378, 0.7302, 0.766], ["O", 0.0267, 0.5081, 0.5246], ["O", 0.1864, 0.984, 0.113], ["Mg", 0.2651, 0.2928, 0.9619], ["Mg", 0.5471, 0.8399, 0.5216], ["O", 0.1735, 0.2319, 0.2419], ["O", 0.7933, 0.156, 0.0124], ["O", 0.6533, 0.7772, 0.3982], ["Mg", 0.1335, 0.8073, 0.4654], ["Mg", 0.7185, 0.8396, 0.7391], ["O", 0.1327, 0.3114, 0.8384], ["Mg", 0.9668, 0.7422, 0.2911], ["O", 0.1134, 0.8291, 0.8919], ["Si", 0.7276, 0.7306, 0.1296], ["O", 0.8056, 0.538, 0.4587], ["Mg", 0.3391, 0.0622, 0.1314], ["O", 0.9342, 0.5125, 0.9771], ["O", 0.7234, 0.9337, 0.897], ["O", 0.3905, 0.8468, 0.2391], ["Mg", 0.8539, 0.9686, 0.1654], ["O", 0.5219, 0.1394, 0.5721], ["O", 0.3207, 0.8608, 0.4695], ["Mg", 0.9825, 0.4363, 0.826], ["Si", 0.8215, 0.2773, 0.6966], ["O", 0.3728, 0.5415, 0.2752], ["O", 0.2229, 0.6212, 0.8838], ["O", 0.0984, 0.8588, 0.3018], ["Mg", 0.4526, 0.8225, 0.0684], ["Mg", 0.4251, 0.3912, 0.5873], ["O", 0.6846, 0.6658, 0.7356], ["O", 0.7949, 0.392, 0.1119], ["O", 0.6119, 0.8099, 0.1221], ["Mg", 0.6827, 0.4276, 0.5062], ["Mg", 0.4526, 0.3919, 0.3174], ["O", 0.647, 0.4901, 0.9282], ["O", 0.1541, 0.3267, 0.5421], ["Mg", 0.2121, 0.821, 0.1785], ["O", 0.5237, 0.3856, 0.1543], ["Si", 0.5583, 0.6165, 0.6874], ["Si", 0.4002, 0.1326, 0.6409], ["O", 0.1241, 0.1443, 0.6837], ["Si", 0.1451, 0.3578, 0.188], ["Mg", 0.0804, 0.9732, 0.9838], ["O", 0.1379, 0.933, 0.5927], ["Mg", 0.9266, 0.1555, 0.3791], ["O", 0.4763, 0.5793, 0.803], ["Mg", 0.8459, 0.0809, 0.8751], ["O", 0.6883, 0.0239, 0.2064], ["Mg", 0.4544, 0.1448, 0.4134], ["Mg", 0.1199, 0.0388, 0.2634], ["O", 0.32, 0.0522, 0.3135], ["O", 0.191, 0.6452, 0.1813], ["O", 0.0058, 0.3587, 0.1438], ["O", 0.9327, 0.7623, 0.4671], ["O", 0.8167, 0.3536, 0.8171], ["Mg", 0.8887, 0.2201, 0.1386], ["Mg", 0.9406, 0.4824, 0.3674], ["O", 0.6058, 0.4616, 0.3552], ["O", 0.6849, 0.609, 0.1876], ["O", 0.3689, 0.2216, 0.0779], ["O", 0.956, 0.3259, 0.6584], ["Mg", 0.3669, 0.9959, 0.8755], ["Si", 0.4805, 0.301, 0.0464], ["O", 0.9528, 0.3191, 0.4239], ["O", 0.8804, 0.8101, 0.8069], ["O", 0.4608, 0.9898, 0.0195], ["Si", 0.0208, 0.3641, 0.5383], ["Si", 0.8314, 0.8454, 0.9322], ["O", 0.5848, 0.2286, 0.9935], ["Mg", 0.2712, 0.5789, 0.0454], ["Mg", 0.3187, 0.6342, 0.7386], ["Mg", 0.5182, 0.5623, 0.1808], ["O", 0.7647, 0.0639, 0.4208], ["O", 0.2928, 0.7768, 0.0334], ["O", 0.1568, 0.4507, 0.2994], ["O", 0.8255, 0.8018, 0.2104], ["Si", 0.2362, 0.5779, 0.2938], ["O", 0.4811, 0.7202, 0.6311], ["O", 0.9363, 0.5841, 0.7437], ["Mg", 0.5963, 0.8828, 0.2764], ["Mg", 0.2895, 0.8629, 0.6481], ["O", 0.4579, 0.6041, 0.0283], ["Mg", 0.6952, 0.6161, 0.3606], ["Mg", 0.6897, 0.0972, 0.5858], ["O", 0.3839, 0.3064, 0.4368], ["O", 0.917, 0.9205, 0.0168], ["O", 0.7807, 0.7221, 0.9951], ["Si", 0.5107, 0.5189, 0.9263], ["O", 0.0143, 0.1001, 0.8847], ["O", 0.8076, 0.1358, 0.7204], ["O", 0.2394, 0.12, 0.89], ["O", 0.2176, 0.4091, 0.0793], ["O", 0.3764, 0.2602, 0.7], ["O", 0.9586, 0.0864, 0.2265], ["O", 0.7902, 0.2346, 0.2773], ["O", 0.5078, 0.9654, 0.3989], ["Mg", 0.6312, 0.0615, 0.0269], ["Mg", 0.9042, 0.6189, 0.5741], ["Mg", 0.1864, 0.5692, 0.5538], ["O", 0.5653, 0.4969, 0.6088], ["Mg", 0.7909, 0.8662, 0.4691], ["O", 0.3891, 0.0125, 0.7124], ["O", 0.7326, 0.2918, 0.59], ["O", 0.179, 0.712, 0.6521], ["O", 0.2986, 0.4886, 0.6482], ["O", 0.0867, 0.1077, 0.4465], ["O", 0.2914, 0.1135, 0.5404], ["O", 0.5793, 0.1991, 0.3163], ["Mg", 0.6783, 0.3602, 0.2356], ["Mg", 0.2267, 0.3384, 0.6931], ["O", 0.6892, 0.9171, 0.5992], ["Si", 0.9156, 0.4727, 0.1085], ["Mg", 0.2227, 0.244, 0.4089], ["Si", 0.1224, 0.1624, 0.8227], ["Mg", 0.7923, 0.5815, 0.8564], ["Mg", 0.7285, 0.324, 0.9616], ["Si", 0.2365, 0.7649, 0.9066], ["Si", 0.3736, 0.9254, 0.3581], ["O", 0.331, 0.8207, 0.8172], ["O", 0.4301, 0.3927, 0.9431]]}, "run_times": ["r²SCAN and HSE06 on the channel's crystal in our DFT code (4 atoms): 11 s on 16 vCPUs (Intel Xeon).", "melt, quench and vibrations of the glass with PET-MAD, 6 runs (124 atoms): 2,793 to 3,827 s each on 4 vCPUs (AMD EPYC).", "r²SCAN relaxation of the glass in our DFT code, 6 runs (124 atoms): 147 to 289 s each on 16 vCPUs (AMD EPYC, Intel Xeon).", "levels of the glass in our DFT code, once with HSE06 and twice with dielectric-dependent PBE0, 6 runs (124 atoms): 283 to 440 s each on 16 vCPUs (AMD EPYC, Intel Xeon).", "melt and quench of the insulator on the channel with PET-MAD, 10 runs (308 atoms): 787 to 2,483 s each on 16 vCPUs (AMD EPYC, Intel Xeon).", "r²SCAN relaxation of the stack in our DFT code, 10 runs (398 atoms): 310 to 1,416 s each on 16 vCPUs (AMD EPYC, Intel Xeon)."]}